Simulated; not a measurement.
{"formula": "InAsS3", "space_group": "Pnma", "property": "point defect", "of": {"defect": "interstitial S"}, "method": {"name": "HSE06 supercell at one k-point, with the atoms held where r²SCAN+rVV10 left them after a search in PBEsol, and corrected for its size", "program": "VASP 6.6.1, with our DFT code for the band gap and the permittivities, and pydefect 0.10.1 for the correction"}, "notes": ["Charges from +4 to −2 were calculated, in a supercell of 60 atoms whose images lie 9.5 Å apart. There, at one mean-value k-point, away from Γ, VASP relaxed 23 defect structures with PBEsol, and then, with r²SCAN+rVV10, the best at each charge that the defect held. A relaxation stops, often at its first step in the second functional, once it is predicted to gain under 4 meV more in the first or 8 meV in the second, and that gain is counted. One that runs out of steps may have up to 50 meV left. The size correction (after Kumagai and Oba) uses a static permittivity of 12 to 30 by axis.", "Only its likeliest places were calculated, so a lower one may have been missed. Only the nearest neighbours are listed, so longer bonds may be left out.", "The remaining notes are on the crystal's structure and ground state.", "The gap in r²SCAN+rVV10 is typically 20 to 30% too narrow, by our tests."], "caution": "Some of these results are doubtful; see the notes after them.", "structure": {"cell": {"a": 9.501, "b": 3.68, "c": 13.216}, "sites": [["In", "4c", 0.1467, 0.25, 0.0414], ["As", "4c", 0.0479, 0.25, 0.634], ["S", "4c", 0.0011, 0.25, 0.8794], ["S", "4c", 0.1583, 0.25, 0.4807], ["S", "4c", 0.3162, 0.25, 0.2001]], "relaxed_in": "r²SCAN+rVV10", "starting_structure": "a guess, made by putting other elements into another crystal's structure, and relaxing or resizing it with learned potentials"}, "values": {"host_band_gap_eV": 1.66, "stable_charges": [4, 2, 0], "further_charges_may_be_stable": true, "transition_levels": [{"charges": "+4/+2", "above_valence_band_eV": 0.52, "below_conduction_band_eV": 1.14}, {"charges": "+2/0", "above_valence_band_eV": 0.91, "below_conduction_band_eV": 0.75}]}, "ground_state": {"method": "r²SCAN+rVV10", "program": "our DFT code", "energy_above_hull_meV_per_atom": 43, "magnetic_order": "none"}, "notes_on_the_results": {"notes": ["VASP then ran HSE06 on seven of the defect's structures and on the perfect cell, with the atoms held. Those are the states that were stable in r²SCAN or might become so, and the hybrid hasn't tested any other charge. The valence-band top is the perfect cell's highest level, moved by r²SCAN's step from its k-point to the true top, and the gap of 1.7 eV is HSE06's by our DFT code.", "As the Fermi level rises through the gap, the defect's charge goes from +4 to +2, then 0. (+4/+2) lies 0.52 eV above the valence-band top and 1.14 eV below the conduction-band bottom. It takes more than one electron at once (negative U), and there the charge +3 lies 0.27 eV higher. (+2/0) lies 0.91 eV above the valence-band top and 0.75 eV below the conduction-band bottom. It takes more than one electron at once (negative U), and there the charge +1 lies 0.30 eV higher. No negative state was found to be stable in the gap (though the crossing (0/−2) lies only 0.15 eV inside the conduction band).", "Counting from the valence-band top, the study from r²SCAN+rVV10's energies, in the same gap, has (+4/+2) at 0.44 eV; (+2/0) at 0.86 eV.", "At a charge of 0, it has 1 S at 2.03 Å and 1 In at 2.43 Å. At a charge of +2, it has 2 S at 2.02 to 2.07 Å. At a charge of +4, it has 3 S at 1.99 to 2.10 Å.", "At a charge of +3, HSE06 leaves a force of 0.7 eV/Å, net of any in the perfect cell, on an atom of a localised state that misses being stable by 0.27 eV, so that state might gain up to some tenths of an eV by relaxing.", "At a charge of +2 and 0 at least one starting structure didn't settle, or rearranged the whole cell, and is left out. The search stops at a charge of +4, though the defect has more electrons to lose. So a level may be missing where the Fermi level is low.", "The remaining notes are on the crystal's structure and ground state.", "An estimate puts this formula's other structure higher. It rests on a stored DFT result in our DFT code's r²SCAN, shifted by a fit to the scale of our DFT code's r²SCAN+rVV10. Only the shift depends on a structure that a learned potential relaxed."], "on_the_method": {"known_error": "This sort of defect wasn't checked systematically, but donors' levels deeper than 0.1 eV were 0.3 eV from measured ones on average, and anion vacancies' 0.5 eV."}}, "run_times": {"this_property": ["Our DFT code, r²SCAN single point, 2 runs (20 atoms): 17 s (20 k-points) and 25 s (84 k-points) on 4 vCPUs (AMD EPYC).", "Our DFT code, r²SCAN single point with band energies (20 atoms, 20 k-points, bands at 68 k-points): 10 s on 16 vCPUs (AMD EPYC).", "Our DFT code, r²SCAN single point with band energies, 3 runs (20 atoms, 20 k-points): from 14 s (bands at 7 k-points) to 28 s (bands at 18 k-points) on 4 vCPUs (AMD EPYC), summing to 58 s.", "Our DFT code, HSE06 single point with band energies (20 atoms, 32 k-points, bands at 3 k-points): 3.2 min on 32 vCPUs (Intel Xeon).", "Our DFT code, r²SCAN single point with band energies (20 atoms, 48 k-points, bands at 4 k-points): 23 s on 4 vCPUs (Intel Xeon).", "Our DFT code, r²SCAN DFPT Γ-point phonons, permittivity and Born charges with their ground state (20 atoms, 60 k-points, further k-points of its own for the field's response): 4.6 min on 16 vCPUs (Intel Xeon).", "pydefect, finite-size charge corrections, 40 runs: 2 to 10 s each on 4 vCPUs, summing to 2.1 min.", "Its runs, timed or not, include those on the perfect crystal, and the semilocal search for the defect's structures."]}}